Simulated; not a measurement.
{"kind": "a ferroelectric domain wall's energy and its barrier to moving", "material": "ZnO", "phase": "wurtzite (P6₃mc), whose non-polar parent has flat hexagonal layers. That phase is assumed, and needn't be the stable one, nor switch in practice", "condition": "a bulk crystal strained across its polar axis, by +4% in both directions, with c relaxed, as in a film", "wall": "180° wall on (10-10), the zigzag inversion boundary IDB*", "method": "Plane-wave PAW DFT at 0 K, with no applied field and no zero-point energy, in our DFT code, whose builds are named with the runs below. The main method is r²SCAN+rVV10, on whose forces the structures were relaxed. The periodic cell has 36 sites and two walls, and is 26 Å long. Its first two vectors are the single domain's, and its third was free, under that domain's own stress, so that the energies are enthalpies. The two domains were joined at a plane and relaxed, from 3 starts. The learned potential PET-MAD then relaxed 15 shaken or shifted copies of one wall, and found no other low form that passed our tests. The step is a climbing elastic band of 7 images, on which one wall moves by 2.91 Å to its next like place, everywhere at once. PET-MAD relaxed 4 starting paths, and DFT 1 of them, with steps that the potential proposed. All that was done again in r²SCAN and PBEsol, each from its own relaxed crystal. The values in LDA and HSE06 are single points on the main method's structures, stretched to each one's own lattice, which tend to agree better than separate relaxations would. Our DFT code's energies are on a 4×6×1 k-mesh through Γ, where the relaxations had it shifted, at a cutoff of 540 eV (510 in HSE06). Its search for lower electronic states was on for each of those points, which were closed shells, without spin. A real wall moves far more easily, by small nuclei and with the help of heat.", "numerical_checks": "In a few early wurtzites and PbTiO₃, VASP's wall energies and barriers on the same structures lay within 3% of these. In 19 walls a search three times as wide changed no energy by over 0.1%, and lowered no barrier by over 3.4 mJ/m² (7%). In short cells of 17 wurtzites and PbTiO₃ the RPA's wall energies lay 3 to 14% over r²SCAN's, and its barriers within 9%. In AgI, CuI and CuBr its energies were 25 to 290% higher, and its barriers up to 41%. In nine fluorites its energies lay within 3%, but for the Pbca wall's, which were about 10 mJ/m² (35 to 71%) lower, and its barriers were up to 54% higher. In longer cells GaN's values moved by under 1%, and the energy and barrier of PbTiO₃'s 90° wall by 1.5 and 11%.", "series": ["The 180° wall on (10-10), the zigzag inversion boundary IDB*, in bulk ZnO that is strained across its polar axis, changing the biaxial strain"], "lab_check": "No measured barrier or binding energy was found, nor any directly measured wall energy, so those are unchecked. The main method met five of six marks on walls' structure and gap, which were set beforehand. At GaN's (10-10) wall one domain's Ga layers lie 7.5 pm along c from the other's N layers, against a measured 8 ± 1 (7% less), and the wall expands by 4.7 pm, against 0 ± 4, which is the miss (1.7% of the planes' spacing; Labat et al., doi:10.1021/acsnano.5b03857). That plane is lower than (11-20), as is seen. The gap there is unchanged within 0.4%, where luminescence suggests a fall of 0.55% (arXiv:1607.04036). That met its mark only barely, so small changes of a gap shouldn't be trusted. In GaN with 31% Sc, the steps between facing columns are 2% larger for the metals, and 15% smaller for N, than those imaged in a film that its authors modelled at that share (arXiv:2312.08645).", "wall_energy_mJ_per_m2": {"r²SCAN+rVV10": 130.1, "r²SCAN": 121.8, "PBEsol": 118.8, "LDA": 136.2, "HSE06": 112.1}, "barrier_to_one_step_mJ_per_m2": {"r²SCAN+rVV10": 113.8, "r²SCAN": 118.8, "PBEsol": 120.0, "LDA": 129.5, "HSE06": 125.7}, "agreement": "The methods agree on the sign of the wall's energy, and span 18% of the largest value. The methods agree on the sign of the barrier, and span 12% of the largest value.", "frame": "The wall lies in the xy plane, with the domain A above it and B below, and a step moves it upwards, so that B grows. From the non-polar parent, A's cations are shifted against its anions towards +x, and B's towards −x, and at a 90° wall both towards +z as well. A row is a line of atoms along x.", "in_r²SCAN+rVV10": {"single_domain": {"lattice_Å": {"a": 3.355, "c": 4.947}, "tensile_stress_GPa": {"a": 7.7, "c": 0.0}, "change_of_polarisation_as_the_wall_passes_by_Berry_phases_µC_per_cm2": 133.6}, "expansion_across_the_wall_pm": 5, "offset_of_A's_cation_lattice_from_B's_along_x_and_y_pm": [54, 0], "rows_across_the_wall": {"columns": "element, height above the wall (Å), shift along x (Å) from the middle of its three anions in the basal plane and the two along c", "rows": ["Zn -4.8 -0.474", "Zn -3.9 -0.476", "Zn -1.9 -0.457", "Zn -1.0 -0.351", "Zn 1.0 0.351", "Zn 1.9 0.457", "Zn 3.9 0.476", "Zn 4.8 0.474", "Zn 6.8 0.474"]}, "bonds_and_charges": {"about": "An ion's neighbours are the counter-ions within 1.27 times the mean of its three shortest bonds.", "in_a_domain": {"Zn": {"ions_by_number_of_neighbours": {"4": 2}, "shortest_mean_longest_bond_Å": [1.994, 1.996, 2.0], "least_and_most_Bader_charge": [1.29, 1.29]}, "O": {"least_and_most_Bader_charge": [-1.29, -1.29]}}, "within_2.9_Å_of_the_wall": {"Zn": {"ions_by_number_of_neighbours": {"4": 4}, "shortest_mean_longest_bond_Å": [1.981, 1.999, 2.058], "least_and_most_Bader_charge": [1.29, 1.29]}, "O": {"least_and_most_Bader_charge": [-1.3, -1.29]}}, "the_same_at_the_top_of_the_step": {"Zn": {"ions_by_number_of_neighbours": {"4": 4}, "shortest_mean_longest_bond_Å": [1.964, 2.015, 2.334], "least_and_most_Bader_charge": [1.29, 1.3]}, "O": {"least_and_most_Bader_charge": [-1.3, -1.29]}}}, "step": {"wall's_area_in_the_cell_Å2": 16.6, "images'_energies_meV": [0, 69, 118, 115, 115, 116, 118, 61, 0], "share_of_the_step's_dipole_by_formal_charges": [0.0, 0.18, 0.38, 0.48, 0.51, 0.53, 0.62, 0.84, 1.0], "furthest_move": "Zn, by 0.49 Å", "order": "The cell's 2 moving rows go one after another."}}, "in_r²SCAN": {"lattice_Å": {"a": 3.365, "c": 4.975}, "tensile_stress_GPa": {"a": 7.9, "c": 0.0}, "change_of_polarisation_as_the_wall_passes_by_Berry_phases_µC_per_cm2": 135.1}, "in_PBEsol": {"lattice_Å": {"a": 3.359, "c": 4.982}, "tensile_stress_GPa": {"a": 7.7, "c": 0.0}, "change_of_polarisation_as_the_wall_passes_by_Berry_phases_µC_per_cm2": 137.0}, "band_edges": {"about": "On the k-mesh, with the potentials lined up in the middles of the domains.", "r²SCAN+rVV10": {"gap_of_a_single_domain_eV": 1.241, "gap_of_the_cell_with_walls_eV": 1.233, "shifts_of_its_valence_and_conduction_edges_eV": [0.02, 0.01]}, "HSE06": {"gap_of_a_single_domain_eV": 2.5, "gap_of_the_cell_with_walls_eV": 2.497, "shifts_of_its_valence_and_conduction_edges_eV": [0.01, 0.01]}}, "structure_in_r²SCAN+rVV10": {"about": "The atoms within 5.5 Å of the plane where the domains were joined, in Å.", "cell": [[4.947, 0.0, 0.0], [0.0, 3.355, 0.0], [0.0, 1.678, 26.238]], "atoms": ["Zn -0.189 1.677 -4.856", "O 2.759 1.677 -4.861", "Zn 2.283 0.000 -3.896", "O 0.285 0.000 -3.889", "Zn -0.180 0.000 -1.945", "O 2.760 0.000 -1.957", "Zn 2.321 1.678 -0.999", "O 0.263 1.677 -0.986", "Zn 0.309 1.678 1.012", "O 2.368 1.678 0.999", "Zn 2.811 3.355 1.958", "O -0.129 3.355 1.970", "Zn 0.347 3.355 3.909", "O 2.346 3.355 3.902", "Zn 2.819 1.678 4.869", "O -0.128 1.677 4.873"]}, "run_times": ["r²SCAN+rVV10 relaxation of the unit cell in our DFT code, with starts or steps proposed by the learned potential PET-MAD, and its Berry phases, 2 runs (4 atoms): 22 to 23 s each on 8 vCPUs (AMD EPYC).", "r²SCAN+rVV10 relaxations and elastic bands of a clean wall in our DFT code, with starts or steps proposed by the learned potential PET-MAD (36 atoms): 283 s on 8 vCPUs (AMD EPYC).", "r²SCAN+rVV10 single points in our DFT code, with a search for lower electronic states (36 atoms): 41 s on 8 vCPUs (AMD EPYC).", "LDA relaxation of the unit cell in our DFT code, with starts or steps proposed by the learned potential PET-MAD, and its Berry phases, 2 runs (4 atoms): 22 to 38 s each on 8 vCPUs (AMD EPYC).", "LDA single points in our DFT code, with a search for lower electronic states (36 atoms): 25 s on 8 vCPUs (AMD EPYC).", "HSE06 relaxation of the unit cell in our DFT code, with starts or steps proposed by the learned potential PET-MAD, 2 runs (4 atoms): 25 to 32 s each on 8 vCPUs (AMD EPYC).", "HSE06 single points in our DFT code, with a search for lower electronic states (36 atoms): 23 s on one H200.", "r²SCAN relaxation of the unit cell in our DFT code, with starts or steps proposed by the learned potential PET-MAD, and its Berry phases, 2 runs (4 atoms): 23 to 30 s each on 8 vCPUs (AMD EPYC).", "r²SCAN relaxations and elastic bands of a clean wall in our DFT code, with starts or steps proposed by the learned potential PET-MAD (36 atoms): 203 s on 8 vCPUs (AMD EPYC).", "r²SCAN single points in our DFT code, with a search for lower electronic states (36 atoms): 30 s on 8 vCPUs (AMD EPYC).", "PBEsol relaxation of the unit cell in our DFT code, with starts or steps proposed by the learned potential PET-MAD, and its Berry phases, 2 runs (4 atoms): 19 to 24 s each on 8 vCPUs (AMD EPYC).", "PBEsol relaxations and elastic bands of a clean wall in our DFT code, with starts or steps proposed by the learned potential PET-MAD (36 atoms): 193 s on 8 vCPUs (AMD EPYC).", "PBEsol single points in our DFT code, with a search for lower electronic states (36 atoms): 28 s on 8 vCPUs (AMD EPYC)."]}